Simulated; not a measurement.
{"formula": "KNdS2", "space_group": "R-3m", "property": "point defect", "of": {"defect": "S vacancy"}, "method": {"name": "HSE06 supercell at one k-point, with the atoms held where r²SCAN+rVV10 left them after a search in PBEsol, and corrected for its size", "program": "VASP 6.6.1, with our DFT code for the band gap and the permittivities, and pydefect 0.10.1 for the correction", "known_error": "Seven anion vacancies' levels were 0.5 eV from measured ones on average."}, "notes": ["Charges from +2 to 0 were calculated, in a supercell of 48 atoms whose images lie 11.3 Å apart. There, at one mean-value k-point, away from Γ, VASP relaxed six defect structures with PBEsol, and then, with r²SCAN+rVV10, the best at each charge that the defect held. A relaxation stops, often at its first step in the second functional, once it is predicted to gain under 4 meV more in the first or 8 meV in the second, and that gain is counted. One that runs out of steps may have up to 50 meV left. The size correction (after Kumagai and Oba) uses a static permittivity of 7.2 to 14.5 by axis.", "The remaining notes are on the crystal's structure and ground state.", "Nd is calculated as trivalent, with its 4f electrons held in the core, so their moment and levels are left out. Its PAW file is pslibrary's, regenerated with an added f projector that was set by agreement with VASP.", "The gap in r²SCAN+rVV10 is usually too narrow, but the 4f levels that are left out, above all Pr's and Tb's, can really lie inside a wide gap, and make the real one narrower still."], "caution": "Some of these results are doubtful; see the notes after them.", "values": {"host_band_gap_eV": 3.13, "stable_charges": [2, 1, 0], "further_charges_may_be_stable": true, "transition_levels": [{"charges": "+2/+1", "above_valence_band_eV": 2.1, "below_conduction_band_eV": 1.03}, {"charges": "+1/0", "above_valence_band_eV": 2.98, "below_conduction_band_eV": 0.15}]}, "structure": {"cell": {"a": 4.17, "c": 21.857}, "sites": [["K", "3a", 0, 0, 0], ["Nd", "3b", 0, 0, 0.5], ["S", "6c", 0, 0, 0.237]], "relaxed_in": "r²SCAN+rVV10", "starting_structure": "a measured one from the Crystallography Open Database"}, "ground_state": {"method": "r²SCAN+rVV10", "program": "our DFT code", "energy_above_hull_meV_per_atom": 0, "magnetic_order_without_4f_moments": "none"}, "notes_on_the_results": {"notes": ["VASP then ran HSE06 on three of the defect's structures and on the perfect cell, with the atoms held. Those are the states that were stable in r²SCAN or might become so, and the hybrid hasn't tested any other charge. The valence-band top is the perfect cell's highest level, moved by r²SCAN's step from its k-point to the true top, and the gap of 3.1 eV is HSE06's by our DFT code. The 4f electrons of Nd are held in the core, so any band edge, level or trapping that they would bring is left out.", "As the Fermi level rises through the gap, the defect's charge goes from +2 to +1, then 0. (+2/+1) lies 2.10 eV above the valence-band top and 1.03 eV below the conduction-band bottom. (+1/0) lies 2.98 eV above the valence-band top and 0.15 eV below the conduction-band bottom. No negative state was found to be stable in the gap.", "Counting from the valence-band top, the study from r²SCAN+rVV10's energies, in the same gap, has (+2/+1) at 1.89 eV; (+1/0) at 2.92 eV.", "At a charge of +2, its 3 nearest Nd (at first 2.86 Å away) move about 0.3 Å outwards, and its 3 nearest K (at first 3.20 Å away) move about 0.15 Å outwards. At a charge of +1, with one unpaired electron and 61% of the atoms' spin on three Nd, its 3 nearest Nd (at first 2.86 Å away) move about 0.1 Å outwards, and its 3 nearest K (at first 3.20 Å away) move about 0.05 Å outwards. At a charge of 0, its 3 nearest Nd (at first 2.86 Å away) move by under 0.05 Å on average, and its 3 nearest K (at first 3.20 Å away) move about 0.05 Å inwards.", "No run was made at a negative charge, since the search stops where PBEsol shows no level of the defect's own for more electrons, so such a state isn't ruled out.", "HSE06 often makes so wide a gap too narrow, by a few tenths of an eV or, in the widest, by over 2 eV, so levels may lie further from one edge or both than is given, and one just inside the true gap may be missed.", "The remaining notes are on the crystal's structure and ground state.", "Learned potentials relaxed some other structures of this formula and put them higher, and DFT didn't calculate them, so one may still be lower."]}, "run_times": {"this_property": ["Our DFT code, r²SCAN single point, 2 runs (4 atoms): 9 s (108 k-points) and 13 s (392 k-points) on 4 vCPUs (Intel Xeon).", "Our DFT code, r²SCAN single point with band energies, 3 runs (4 atoms): from 6 s (108 k-points, bands at 8 k-points) to 12 s (196 k-points, bands at 4 k-points) on 4 vCPUs (Intel Xeon), summing to 28 s.", "Our DFT code, HSE06 single point (4 atoms, 108 k-points): 22 s on 16 vCPUs (Intel Xeon).", "Our DFT code, r²SCAN DFPT Γ-point phonons, permittivity and Born charges with their ground state (4 atoms, 108 k-points, 144-point k-mesh for the field's response in a reduced basis, 400-point k-mesh for the sum of the electric susceptibility): 4.4 min on 4 vCPUs (Intel Xeon).", "pydefect, finite-size charge corrections, 8 runs: 2 to 3 s each on 4 vCPUs (Intel Xeon), summing to 18 s.", "Its runs, timed or not, include those on the perfect crystal, and the semilocal search for the defect's structures."]}}